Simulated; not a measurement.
{"formula": "YZr5N4", "space_group": "C2/m", "property": "relaxed structure and formation energy", "method": {"name": "r²SCAN", "program": "dft", "known_error": "On compounds other than oxides and halides in our tests, it missed measured formation enthalpies by 0.06 eV per atom and volumes by 1.6% on average. Its competing phases and elements may have used any of our builds. Put on one zero, their energies agreed within 0.13 meV per atom in nine of ten, but about one magnetic run in fifty ended in another state."}, "notes": ["A learned potential took the relaxation's first steps, and DFT finished it. No distortion of lower symmetry was looked for, except any that an order of spins or orbitals brings, so the crystal may be unstable against one.", "The hull is built from a list of measured and predicted phases of these elements, in the same method. Most of those were relaxed by a learned potential and then loosely by DFT, which in a few left the potential's cell as it was.", "In our tests the cohesive energies of 22 transition metals missed by 0.4 eV per atom on average, and a compound carries its elements' errors in proportion.", "The states at the Fermi level are averaged over about 0.1 eV.", "A label such as Zr1 counts that element's sites, in the structure's order.", "The formation energy is relative to hcp Y (ferromagnetic in r²SCAN, unlike the real metal; the moments lower that metal by about 40 meV per Y atom), ω-Zr (lower in r²SCAN than its usual form) and N₂ molecules.", "Our list of phases has no other structure of this formula, so none was compared."], "structure": {"cell": {"a": 14.073, "b": 3.321, "c": 6.696, "beta": 104.52}, "sites": [["Y", "2a", 0, 0, 0], ["Zr", "2c", 0, 0, 0.5], ["Zr", "4i", 0.3287, 0, 0.6822], ["Zr", "4i", 0.3361, 0, 0.1512], ["N", "4i", 0.1717, 0, 0.0873], ["N", "4i", 0.4947, 0, 0.734]], "relaxed_in": "r²SCAN", "before_relaxation": {"source": "a calculated one from the Alexandria database", "space_group": "C2/m", "cell": {"a": 14.192, "b": 3.336, "c": 6.706, "beta": 104.48}, "sites": [["Y", "2a", 0, 0, 0], ["Zr", "2c", 0, 0, 0.5], ["Zr", "4i", 0.3295, 0, 0.6816], ["Zr", "4i", 0.3359, 0, 0.1515], ["N", "4i", 0.1715, 0, 0.0878], ["N", "4i", 0.4949, 0, 0.7344]]}}, "values": {"formation_energy_eV_per_atom": -1.542, "energy_above_hull_meV_per_atom": 76, "cohesive_energy_eV_per_atom": 6.71, "band_gap_eV": 0.0, "states_at_fermi_level_per_eV_per_atom": 0.37, "unenhanced_sommerfeld_coefficient_mJ_per_K2_per_mol_of_atoms": 0.88, "density_g_per_cm3": 6.59, "volume_Å3_per_atom": 15.14, "magnetic_order": "none", "dimensions_of_bonding": 3, "is_polar": false, "nearest_neighbours_Å": {"Zr–N": 2.24, "Y–N": 2.34}, "neighbours": {"Y": "6 N (2 at 2.34 and 4 at 2.42 Å), 10 Zr (4 at 3.20, 4 at 3.24 and 2 at 3.35 Å) and 2 Y at 3.32 Å [YN₆ octahedron, angles 87 to 93°]", "Zr1": "4 N at 2.30 Å, 10 Zr (4 at 3.29, 2 at 3.32 and 4 at 3.40 Å) and 2 Y at 3.35 Å", "Zr2": "3 N at 2.27 Å, 10 Zr at 3.12 to 3.58 Å and 2 Y at 3.24 Å", "Zr3": "4 N (1 at 2.24, 2 at 2.29 and 1 at 2.31 Å), 10 Zr at 3.12 to 3.58 Å and 2 Y at 3.20 Å", "N1": "5 Zr (1 at 2.24, 2 at 2.27 and 2 at 2.29 Å) and 1 Y at 2.34 Å", "N2": "4 Zr (1 at 2.27, 2 at 2.30 and 1 at 2.31 Å) and 2 Y at 2.42 Å"}, "lowest_mixture_of_other_formulas": [{"formula": "Zr2N", "space_group": "P4_2/mnm", "share_of_atoms": 0.6, "formation_energy_eV_per_atom": -1.38, "structure_is_from": "the Materials Project"}, {"formula": "YZrN2", "space_group": "R-3m", "share_of_atoms": 0.4, "formation_energy_eV_per_atom": -1.974, "structure_is_from": "Alexandria"}], "energy_above_that_mixture_meV_per_atom": 76}, "notes_on_the_results": {"notes": ["Through its 6 N, Y shares edges with 2 Y and 10 Zr, and corners with 6 Zr. Through its 4 N, Zr1 shares edges with 2 Y and 2 Zr, and corners with 4 Y and 8 Zr (Zr–N–Zr 91 to 96°). Through its 3 N, Zr2 shares edges with 2 Y and 1 Zr, and corners with 9 Zr (Zr–N–Zr 93 to 177°). Through its 4 N, Zr3 shares edges with 2 Y and 3 Zr, and corners with 1 Y and 9 Zr (Zr–N–Zr 91 to 177°).", "No lower state came from starting with parallel or opposed spins."]}, "run_times": {"relaxation_and_ground_state": ["The learned potential PET-MAD, first guess at the structure, which DFT may not use (10 atoms): 10 s on 4 vCPUs (Intel Xeon).", "r²SCAN single point, 7 runs (10 atoms): from 7 s (270 k-points, light settings) to 30 s (240 k-points, spin-polarised, light settings) on 4 vCPUs, summing to 2.0 min.", "r²SCAN single point, 6 runs (spin-polarised, light settings): from 7 s (10 atoms, 240 k-points) to 22 s (20 atoms, 144 k-points) on 16 vCPUs, summing to 77 s.", "r²SCAN single point (20 atoms, 120 k-points, spin-polarised, light settings): 3 s on one H100 GPU.", "r²SCAN relaxation (10 atoms, 288 k-points, 7 steps): 93 s on 4 vCPUs (AMD EPYC 7R43).", "r²SCAN relaxation (10 atoms, 600 k-points, 6 steps): 34 s on 16 vCPUs (Intel Xeon).", "r²SCAN single point with band energies (10 atoms, 288 k-points, bands at 404 k-points): 11 s on 16 vCPUs (AMD EPYC).", "Together these used 47 vCPU-minutes and 3 s of an H100."]}}